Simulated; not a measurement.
{"formula": "NbMnAl2", "space_group": "P4/mmm", "property": "Bader charges", "method": {"name": "r²SCAN, with Bader's analysis of the density", "program": "our DFT code", "known_error": "In our tests on over 100 crystals, our DFT code's and VASP's mean charges of an element differed by 0.01 e in the median, and by about 0.3 e at most, in perchlorates, where our DFT code's match a calculation with all the electrons."}, "notes": ["A Bader charge is not an oxidation state: in a salt it's usually smaller, and in an alloy it also counts how the atoms share the space.", "Our own script averages the atoms' charges, and gives any maximum of the density on a bond between two like atoms of a non-metal or metalloid to those atoms.", "Electrons between the atoms, as in an electride, count as an atom's unless the density has a maximum there.", "The remaining notes are on the crystal's structure and ground state.", "r²SCAN can give a metal moments that are too large, or that the real one lacks, and can choose the wrong order."], "structure": {"cell": {"a": 2.782, "c": 7.911}, "sites": [["Nb", "1a", 0, 0, 0], ["Mn", "1b", 0, 0, 0.5], ["Al", "2h", 0.5, 0.5, 0.2695]], "relaxed_in": "r²SCAN", "starting_structure": "a calculated one from the Alexandria database"}, "values": {"mean_charges_e": {"Nb": 0.08, "Mn": -0.45, "Al": 0.19}, "mean_basin_volumes_Å3": {"Nb": 17.9, "Mn": 15.8, "Al": 13.8}}, "ground_state": {"method": "r²SCAN", "program": "our DFT code", "energy_above_hull_meV_per_atom": 32, "magnetic_order": "ferromagnetic"}, "run_times": {"this_property": ["Our DFT code, r²SCAN single point with Bader charges (4 atoms, 3,468 k-points, spin-polarised): 59 s on 4 vCPUs (Intel Xeon)."]}}